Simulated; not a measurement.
{"series": "Capture at the levels of Sc_Hf–Ta_Hf in Hf₀.₅Zr₀.₅O₂ in hafnia's polar orthorhombic form, with Hf and Zr in alternate (001) planes", "what_changes": "the charge", "about": "These values are gathered from the members' own records, and the series may have further members that aren't given here. A pair of members is compared in the methods that have both. The methods disagree on it if two put it in opposite orders, each by more than any stated margin, and it's otherwise too close to tell if one is within that margin. Signs are counted likewise. A percentage is null where the mean size is within the margin. Agreement between methods doesn't show that they're right.", "quantities": [{"quantity": "the level above the valence band, in eV", "methods_and_checks": ["DFT, in supercells of 120 to 224 sites, with the screened hybrid HSE06, r²SCAN with 1/ε∞ of exact exchange (DD-r²SCAN), the middle-range hybrid HISS and plain r²SCAN. Each has its own band edges and its own curves, along the line between the two charges' minima. A small v is a vacancy. HSE06's levels passed their lab check, missing 55 measured ones, mostly in Si, Ge and GaN, by 0.13 eV on average (10% of the gap), while HISS's and r²SCAN's failed it. HSE06's differences within a host missed by 0.14 eV, nearly their own mean size, its only three in oxides were about 0.4 eV too shallow, and no gate oxide or silicon nitride was checked."], "members": [{"member": "(+1/0)", "note": "Its own record has further notes. It's outside the gap in r²SCAN.", "HSE06": 0.59, "HISS": 1.12, "r²SCAN": -0.03}, {"member": "(0/-1)", "HSE06": 4.83, "DD-r²SCAN": 5.16, "HISS": 5.35, "r²SCAN": 4.09}, {"member": "(-1/-2)", "note": "-2 is never the stable charge. Its own record has further notes.", "HSE06": 5.22, "DD-r²SCAN": 5.56, "HISS": 5.91, "r²SCAN": 4.35}]}, {"quantity": "the mean of the two charges' relaxation energies, in eV", "methods_and_checks": ["DFT, in supercells of 120 to 224 sites, with the screened hybrid HSE06, r²SCAN with 1/ε∞ of exact exchange (DD-r²SCAN), the middle-range hybrid HISS and plain r²SCAN. Each has its own band edges and its own curves, along the line between the two charges' minima. A small v is a vacancy. These missed their lab check: 20 in HSE06, mostly in GaN, were too large by 0.17 eV on average (53% of their mean), as an offset and not a factor, though changes within a host were good to 28%."], "members": [{"member": "(+1/0)", "note": "Its own record has further notes. HSE06's, DD-r²SCAN's and r²SCAN's rest on an extended curve.", "HSE06": 1.16, "DD-r²SCAN": 1.27, "HISS": 1.4}, {"member": "(0/-1)", "note": "r²SCAN's rests on an extended curve.", "HSE06": 0.88, "DD-r²SCAN": 0.94, "r²SCAN": 0.73}, {"member": "(-1/-2)", "note": "-2 is never the stable charge. Its own record has further notes. r²SCAN's rests on an extended curve.", "HSE06": 0.79, "DD-r²SCAN": 0.85, "HISS": 0.92, "r²SCAN": 0.64}]}, {"quantity": "the classical barrier to capturing an electron, in eV, where the level is in the gap and the curves give one under 2.5", "methods_and_checks": ["DFT, in supercells of 120 to 224 sites, with the screened hybrid HSE06, r²SCAN with 1/ε∞ of exact exchange (DD-r²SCAN), the middle-range hybrid HISS and plain r²SCAN. Each has its own band edges and its own curves, along the line between the two charges' minima. A small v is a vacancy. These missed their lab check: half of 16 in HSE06 were 0.12 to 2.3 eV where the measured activation energy is under 0.09, so a high one doesn't show that the real capture is slow."], "members": [{"member": "(+1/0)", "note": "Its own record has further notes. HSE06's is over 2.5."}, {"member": "(0/-1)", "note": "DD-r²SCAN's, HISS's and r²SCAN's rest on an extended curve.", "HSE06": 0.0, "DD-r²SCAN": 0.02, "HISS": 0.01, "r²SCAN": 0.04}, {"member": "(-1/-2)", "note": "-2 is never the stable charge. Its own record has further notes.", "HSE06": 0.04, "DD-r²SCAN": 0.0, "HISS": 0.03}]}]}